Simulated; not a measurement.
{"formula": "Zn2Ga8Al3", "space_group": "Cmmm", "property": "optical response and colour of a metal", "method": {"name": "r²SCAN", "program": "dft", "known_error": "In our tests on 21 metals, its reflectance near 633 nm missed the measured one by 4 percentage points in the median, but by 19 to 28 in copper, TiN and AuAl₂, and in an earlier test by 38 in VN."}, "notes": ["The spectrum is that of independent particles, without local fields or spin–orbit coupling. The free electrons' damping isn't calculated, but taken as 0.1 eV. The transitions between bands are smeared by 0.1 eV, and their lifetimes, which would smooth peaks and dips, are left out.", "A reflectance is a flat surface's at normal incidence, and the colour is that of its mirror reflection in daylight. They and ε are means over polarisations. The film is free-standing and has that mean ε, and the sunlight is AM1.5G. The sphere is far smaller than the wavelength, and a value for a range is a mean over photon energy.", "The lowest plasmon is taken as the first energy at which ε₁ rises through zero with an ε₂ under 2, or under 5 if that zero is sharp. The strongest peak of energy loss can lie far higher. Over 8 eV ε₁ often grazes zero, so the plasmon can be many eV wide, and another zero could have counted. Its energy hasn't been tested against measurement."], "structure": {"cell": {"a": 8.333, "b": 13.962, "c": 4.034}, "sites": [["Zn", "4i", 0, 0.2639, 0], ["Ga", "4j", 0, 0.1435, 0.5], ["Ga", "4j", 0, 0.391, 0.5], ["Ga", "8p", 0.2444, 0.1364, 0], ["Al", "2a", 0, 0, 0], ["Al", "4h", 0.2351, 0, 0.5]], "relaxed_in": "r²SCAN", "starting_structure": "a calculated one from the Alexandria database"}, "values": {"unscreened_plasma_energy_of_free_electrons_eV": 7.73, "least_unscreened_plasma_energy_over_polarisations_eV": 7.5, "polarisation_of_plasmon_and_onset": "none, as they are those of the mean ε", "lowest_plasmon_eV": 13.85, "interband_onset_eV": null, "reflectance_percent": {"450 nm": 84, "550 nm": 86, "633 nm": 86, "650 nm": 86}, "permittivity_at_633_nm": {"ε1": -44, "ε2": 29}, "interband_ε2": {"0.5 eV": 192, "0.75 eV": 114, "1 eV": 78, "1.25 eV": 61, "1.5 eV": 55, "2 eV": 27, "3 eV": 10, "5 eV": 2.3}, "plasmonic_quality_−ε1/ε2_at_633_nm": 1.5, "colour_CIELAB": {"L*": 94, "a*": 0, "b*": 1, "C*": 1}, "sunlight_absorbed_by_an_opaque_piece_percent": 15, "daylight_through_a_10_nm_film_percent": 10, "width_of_hyperbolic_range_eV": 0.0, "absorption_of_a_small_sphere_in_water_um2_per_um3": {"400 to 700 nm": 4.9, "700 to 1350 nm": 1.4}, "mean_interband_ε2_from_800_to_2500_nm": 92}, "ground_state": {"method": "r²SCAN", "program": "dft", "energy_above_hull_meV_per_atom": 86, "magnetic_order": "none"}, "notes_on_the_results": {"notes": ["The free electrons' plasma energy is 7.73 eV (7.9 along a, 7.5 along b and 7.8 along c). With the transitions between bands, the lowest plasmon lies at 13.85 eV, where the mean ε₁ rises through zero and ε₂, with the free electrons' part, is 0.17.", "The mean ε₂ of the transitions between bands is already over 1 at 0.3 eV, the lowest energy that is looked at, so no onset is given. A clear window, in which it stays under 1 just above the plasmon, is looked for only where the plasmon lies under 5 eV.", "At 633 nm, depending on the polarisation, it reflects 86% along a, 87% along b and 84% along c, a contrast of 3 points.", "The absorption of a small sphere of it in water has no strong, clear peak between 0.5 and 5 eV, but rises to 46 μm² per μm³ by 5 eV. The sphere's plasmon needs ε₁ near −3.5 and a small ε₂.", "The remaining notes are on the crystal's structure and ground state.", "The crystal's relaxation began in space group C2/m with 13 atoms in the primitive cell, and ended within 0.03 Å of the higher symmetry of space group Cmmm."]}, "run_times": {"this_property": ["r²SCAN single point with independent-particle optics (13 atoms, 256 k-points, 128-point k-mesh for the optics, 141 bands, k·p interpolation between the k-points): 62 s on 16 vCPUs (Intel Xeon)."]}}